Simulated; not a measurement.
{"series": "Permittivity and gap: perovskite SrHfO₃ with 1 Sc for Hf and 1 M for Hf in 8 formula units, in the lowest arrangement found, stress-free", "what_changes": "M", "about": "These values are gathered from the members' own records, and the series may have further members that aren't given here. A pair of members is compared in the methods that have both. The methods disagree on it if two put it in opposite orders, each by more than any stated margin, and it's otherwise too close to tell if one is within that margin. Signs are counted likewise. A percentage is null where the mean size is within the margin. Agreement between methods doesn't show that they're right.", "quantities": [{"quantity": "1000 over the mean static permittivity", "methods_and_checks": ["DFT in VASP at 0 K, in small ordered cells, from structures that the learned potential PET-MAD proposed. Each functional has its own relaxations. A ferroelectric cell's permittivity is that of one frozen domain. So a dopant or strain that makes it more polar can lower it here, and yet raise it at room temperature, by bringing the Curie point nearer. No such permittivity has a check against measurements. Of the checks against measurements that bear on such cells, r²SCAN+rVV10 passed 2 and missed 1, as the members' records say. It missed the check of changes with doping and alloying. A doped cell is one arrangement in one shape of cell, either of which can decide the sign of a change."], "members": [{"member": "Nb", "note": "As the cell repeats, its added Nb and Sc atoms form endless rows of sites under 4 Å apart.", "r²SCAN+rVV10": 30.5, "PBEsol": 27.9, "LDA": 31.2}, {"member": "Ta", "note": "As the cell repeats, its added Ta and Sc atoms form endless rows of sites under 4 Å apart.", "r²SCAN+rVV10": 33.4, "PBEsol": 30.6, "LDA": 33.4}], "agreement": {"margin": 0.5, "all methods": {"on_each_member's_sign": {"agree": 2, "disagree": 0}, "on_each_pair's_order": {"agree": 1, "disagree": 0}}, "PBEsol against r²SCAN+rVV10": {"on_each_member's_sign": {"agree": 2, "disagree": 0}, "on_each_pair's_order": {"agree": 1, "disagree": 0}, "mean_difference": -2.7, "mean_absolute_difference_as_percent_of_the_mean_size": 8.5, "mean_absolute_difference_in_changes_between_members_as_percent_of_their_mean_size": 6.9}, "LDA against r²SCAN+rVV10": {"on_each_member's_sign": {"agree": 2, "disagree": 0}, "on_each_pair's_order": {"agree": 1, "disagree": 0}, "mean_difference": 0.35, "mean_absolute_difference_as_percent_of_the_mean_size": 1.1, "mean_absolute_difference_in_changes_between_members_as_percent_of_their_mean_size": 24.1}}}, {"quantity": "the permittivity between fields of ±1 MV/cm along the most polarisable axis", "methods_and_checks": ["DFT in VASP at 0 K, in small ordered cells, from structures that the learned potential PET-MAD proposed. Each functional has its own relaxations. For such cells it has no check against measurements. A doped cell is one arrangement in one shape of cell, either of which can decide the sign of a change."], "members": [{"member": "Nb", "note": "As the cell repeats, its added Nb and Sc atoms form endless rows of sites under 4 Å apart.", "r²SCAN+rVV10": 34.3, "PBEsol": 37.1, "LDA": 32.8}, {"member": "Ta", "note": "As the cell repeats, its added Ta and Sc atoms form endless rows of sites under 4 Å apart.", "r²SCAN+rVV10": 30.8, "PBEsol": 33.3, "LDA": 30.3}], "agreement": {"margin": 1.0, "all methods": {"on_each_member's_sign": {"agree": 2, "disagree": 0}, "on_each_pair's_order": {"agree": 1, "disagree": 0}}, "PBEsol against r²SCAN+rVV10": {"on_each_member's_sign": {"agree": 2, "disagree": 0}, "on_each_pair's_order": {"agree": 1, "disagree": 0}, "mean_difference": 2.65, "mean_absolute_difference_as_percent_of_the_mean_size": 8.1, "mean_absolute_difference_in_changes_between_members_as_percent_of_their_mean_size": 8.6}, "LDA against r²SCAN+rVV10": {"on_each_member's_sign": {"agree": 2, "disagree": 0}, "on_each_pair's_order": {"agree": 1, "disagree": 0}, "mean_difference": -1.0, "mean_absolute_difference_as_percent_of_the_mean_size": 3.1, "mean_absolute_difference_in_changes_between_members_as_percent_of_their_mean_size": 28.6}}}, {"quantity": "the gap, in eV", "methods_and_checks": ["DFT in VASP at 0 K, in small ordered cells, from structures that the learned potential PET-MAD proposed. Each functional has its own relaxations, but for the hybrids and any G₀W₀, which are on the r²SCAN+rVV10 structures. Of the checks against measurements that bear on such cells, HSE06 passed 1 and missed none, as the members' records say. A doped cell is one arrangement in one shape of cell, either of which can decide the sign of a change."], "members": [{"member": "Nb", "note": "As the cell repeats, its added Nb and Sc atoms form endless rows of sites under 4 Å apart.", "r²SCAN+rVV10": 3.51, "PBEsol": 3.07, "LDA": 3.05, "HSE06": 4.6, "dielectric-dependent hybrid": 5.07}, {"member": "Ta", "note": "As the cell repeats, its added Ta and Sc atoms form endless rows of sites under 4 Å apart.", "r²SCAN+rVV10": 4.01, "PBEsol": 3.49, "LDA": 3.44, "HSE06": 5.1, "dielectric-dependent hybrid": 5.59}], "agreement": {"margin": 0.02, "all methods": {"on_each_member's_sign": {"agree": 2, "disagree": 0}, "on_each_pair's_order": {"agree": 1, "disagree": 0}}, "PBEsol against r²SCAN+rVV10": {"on_each_member's_sign": {"agree": 2, "disagree": 0}, "on_each_pair's_order": {"agree": 1, "disagree": 0}, "mean_difference": -0.48, "mean_absolute_difference_as_percent_of_the_mean_size": 12.8, "mean_absolute_difference_in_changes_between_members_as_percent_of_their_mean_size": 16.0}, "LDA against r²SCAN+rVV10": {"on_each_member's_sign": {"agree": 2, "disagree": 0}, "on_each_pair's_order": {"agree": 1, "disagree": 0}, "mean_difference": -0.515, "mean_absolute_difference_as_percent_of_the_mean_size": 13.7, "mean_absolute_difference_in_changes_between_members_as_percent_of_their_mean_size": 22.0}, "HSE06 against r²SCAN+rVV10": {"on_each_member's_sign": {"agree": 2, "disagree": 0}, "on_each_pair's_order": {"agree": 1, "disagree": 0}, "mean_difference": 1.09, "mean_absolute_difference_as_percent_of_the_mean_size": 29.0, "mean_absolute_difference_in_changes_between_members_as_percent_of_their_mean_size": 0.0}, "dielectric-dependent hybrid against r²SCAN+rVV10": {"on_each_member's_sign": {"agree": 2, "disagree": 0}, "on_each_pair's_order": {"agree": 1, "disagree": 0}, "mean_difference": 1.57, "mean_absolute_difference_as_percent_of_the_mean_size": 41.8, "mean_absolute_difference_in_changes_between_members_as_percent_of_their_mean_size": 4.0}}}]}